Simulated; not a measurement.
{"formula": "La4N2S3", "space_group": "C2/c", "property": "phonon spectrum", "method": {"name": "harmonic phonons by finite displacements in r²SCAN", "program": "The DFT code for the forces and phonopy 4.13 for the interpolation, with our own scripts for the force constants and sums", "known_error": "In our tests of r²SCAN on insulators without moments, the highest optical frequency at Γ, without any longitudinal shift, was typically 1.3% from the measured one (91 crystals) and the entropy at 298 K 1.2% (62), with nine in ten within about 6 and 4%, but one soft polar mode was 30% too low."}, "notes": ["The force constants are from frozen waves at 6 distinct wavevectors, on a superlattice that is at least 12 Å across.", "The LO–TO splitting is from Born charges and ε∞ found by perturbation theory with r²SCAN.", "The optical frequencies at Γ are without the shift of the longitudinal modes.", "The sums over the modes are given whether or not the crystal survives to each temperature, and leave out anharmonicity and thermal expansion.", "An instability between the calculated wavevectors could be missed, as could a weak one to a uniform strain.", "The Debye temperature is that of a Debye spectrum with the same mean frequency, and can lie far from the usual one, which rests on the sound waves.", "The dispersion's lines are in the reciprocal axes of the conventional cell, and run from Γ up to the wave that doubles the primitive cell. A point with * is interpolated, which is least sure for the lowest branches, and can make a real mode imaginary. At ζ = 0 the longitudinal modes have their shift for that direction.", "Wavevectors q are in the reciprocal axes of the conventional cell.", "The remaining notes are on the crystal's structure and ground state.", "The gap in r²SCAN is typically 20 to 30% too narrow, by our tests."], "values": {"has_imaginary_modes": false, "highest_frequency_cm-1": 544, "optical_frequencies_at_gamma_cm-1": [69, 70, 76, 83, 86, 88, 90, 97, 98, 100, 105, 108, 113, 115, 125, 127, 132, 136, 151, 155, 157, 162, 178, 179, 185, 185, 189, 191, 195, 199, 199, 206, 206, 212, 218, 226, 234, 255, 259, 326, 329, 343, 354, 356, 449, 453, 456, 471, 472, 504, 539], "highest_longitudinal_frequency_at_gamma_cm-1": 542, "frequencies_at_zone_boundary_cm-1": {"q = (1/2, 1/2, 0)": [43, 49, 58, 62, 70, 72, 79, 86, 89, 91, 98, 101, 107, 107, 109, 110, 115, 124, 127, 131, 133, 139, 151, 154, 170, 171, 183, 184, 186, 187, 195, 195, 204, 205, 207, 210, 215, 222, 226, 239, 257, 267, 338, 339, 347, 351, 404, 420, 454, 471, 480, 499, 532, 543], "q = (1, 0, 0)": [49, 49, 56, 64, 68, 79, 84, 85, 88, 92, 93, 96, 98, 102, 110, 110, 119, 127, 129, 137, 143, 145, 145, 153, 161, 163, 183, 187, 188, 190, 194, 195, 202, 202, 204, 212, 216, 227, 229, 233, 258, 294, 325, 329, 345, 352, 356, 452, 453, 464, 465, 519, 535, 538], "q = (0, 0, 1/2)": [56, 56, 61, 61, 71, 71, 83, 83, 87, 87, 100, 100, 106, 106, 117, 117, 122, 122, 128, 128, 141, 141, 154, 154, 177, 177, 182, 182, 193, 193, 202, 202, 204, 204, 209, 209, 216, 216, 226, 226, 253, 253, 325, 325, 351, 351, 432, 432, 461, 461, 483, 483, 526, 526], "q = (1/2, 1/2, 1/2)": [58, 62, 63, 68, 73, 75, 79, 83, 88, 96, 100, 103, 104, 111, 112, 122, 126, 126, 130, 134, 139, 141, 148, 156, 174, 177, 179, 182, 186, 193, 193, 195, 201, 203, 207, 211, 216, 224, 226, 231, 250, 256, 338, 339, 345, 347, 402, 411, 457, 468, 496, 500, 525, 536], "q = (1, 0, 1/2)": [64, 64, 67, 67, 77, 77, 85, 85, 91, 91, 102, 102, 105, 105, 118, 118, 122, 122, 136, 136, 141, 141, 149, 149, 174, 174, 180, 180, 186, 186, 200, 200, 202, 202, 210, 210, 214, 214, 229, 229, 252, 252, 324, 324, 350, 350, 426, 426, 462, 462, 482, 482, 537, 537]}, "dispersion_cm-1": {"(ζ, 0, 0)": {"ζ = 0": [0, 0, 0, 69, 70, 76, 83, 86, 88, 90, 97, 98, 100, 105, 108, 113, 115, 125, 127, 133, 136, 151, 155, 157, 163, 178, 179, 185, 188, 191, 195, 197, 199, 199, 206, 212, 218, 226, 234, 235, 259, 291, 326, 329, 343, 354, 356, 449, 453, 456, 472, 504, 539, 542], "ζ = 1/2*": [31, 34, 55, 66, 69, 72, 84, 88, 88, 89, 91, 93, 99, 107, 108, 108, 115, 126, 135, 136, 137, 146, 151, 158, 159, 174, 181, 183, 189, 191, 194, 197, 200, 201, 204, 209, 224, 229, 229, 232, 259, 292, 325, 329, 344, 353, 356, 452, 454, 457, 469, 512, 537, 540], "ζ = 1": [49, 49, 56, 64, 68, 79, 84, 85, 88, 92, 93, 96, 98, 102, 110, 110, 119, 127, 129, 137, 143, 145, 145, 153, 161, 163, 183, 187, 188, 190, 194, 195, 202, 202, 204, 212, 216, 227, 229, 233, 258, 294, 325, 329, 345, 352, 356, 452, 453, 464, 465, 519, 535, 538]}, "(0, ζ, 0)": {"ζ = 0": [0, 0, 0, 69, 70, 76, 83, 86, 88, 90, 97, 98, 100, 105, 108, 113, 115, 125, 127, 132, 136, 151, 155, 160, 162, 179, 183, 185, 185, 189, 191, 199, 199, 206, 206, 208, 212, 226, 234, 239, 255, 259, 326, 343, 354, 356, 417, 449, 453, 460, 471, 504, 521, 539], "ζ = 1/2*": [33, 44, 63, 69, 71, 75, 77, 81, 87, 94, 97, 101, 103, 106, 108, 114, 120, 123, 128, 131, 134, 144, 147, 155, 167, 173, 183, 184, 188, 189, 190, 198, 201, 205, 205, 208, 217, 222, 225, 237, 257, 267, 338, 339, 346, 351, 401, 430, 453, 473, 481, 503, 525, 544], "ζ = 1": [49, 49, 56, 64, 68, 79, 84, 85, 88, 92, 93, 96, 98, 102, 110, 110, 119, 127, 129, 137, 143, 145, 145, 153, 161, 163, 183, 187, 188, 190, 194, 195, 202, 202, 204, 212, 216, 227, 229, 233, 258, 294, 325, 329, 345, 352, 356, 452, 453, 464, 465, 519, 535, 538]}, "(0, 0, ζ)": {"ζ = 0": [0, 0, 0, 69, 70, 76, 84, 88, 90, 97, 98, 98, 100, 108, 113, 115, 115, 125, 127, 136, 148, 151, 155, 157, 162, 178, 179, 185, 185, 191, 195, 199, 199, 205, 206, 206, 212, 218, 226, 234, 259, 259, 326, 329, 343, 356, 420, 453, 456, 471, 472, 498, 504, 539], "ζ = 1/4*": [31, 32, 51, 72, 74, 74, 75, 85, 88, 90, 92, 105, 106, 110, 113, 119, 119, 124, 127, 133, 140, 142, 152, 160, 175, 177, 180, 184, 189, 192, 197, 199, 203, 205, 207, 208, 210, 221, 224, 232, 255, 257, 325, 327, 345, 355, 423, 446, 463, 467, 467, 494, 514, 535], "ζ = 1/2": [56, 56, 61, 61, 71, 71, 83, 83, 87, 87, 100, 100, 106, 106, 117, 117, 122, 122, 128, 128, 141, 141, 154, 154, 177, 177, 182, 182, 193, 193, 202, 202, 204, 204, 209, 209, 216, 216, 226, 226, 253, 253, 325, 325, 351, 351, 432, 432, 461, 461, 483, 483, 526, 526]}}, "density_of_states": {"bin_width_cm-1": 40, "percent_of_modes": [1, 11, 19, 14, 15, 14, 4, 0, 7, 1, 3, 5, 3, 4]}, "mean_frequency_cm-1": 210, "mean_frequency_by_element_cm-1": {"La": 123, "N": 412, "S": 191}, "debye_temperature_of_the_mean_frequency_K": 402, "widest_gap_cm-1": 27, "branch_groups": [{"branches": 40, "range_cm-1": [0, 240], "kinetic_energy_percent": {"La": 59, "S": 40}}, {"branches": 2, "range_cm-1": [250, 294], "kinetic_energy_percent": {"S": 84, "La": 10}}, {"branches": 12, "range_cm-1": [321, 544], "kinetic_energy_percent": {"N": 93}}], "zero_point_energy_meV_per_atom": 39.0, "vibrational_free_energy_meV_per_atom": {"50 K": 38, "100 K": 35, "200 K": 18, "298 K": -10, "600 K": -135, "1000 K": -359}, "vibrational_entropy_J_per_K_mol_atoms": {"50 K": 3.3, "100 K": 10.4, "200 K": 22.4, "298 K": 30.9, "600 K": 47.4, "1000 K": 59.9}, "isochoric_heat_capacity_J_per_K_mol_atoms": {"50 K": 6.7, "100 K": 14.0, "200 K": 20.2, "298 K": 22.4, "600 K": 24.2, "1000 K": 24.7}, "isochoric_specific_heat_at_298_K_J_per_g_K": 0.297, "mean_on_site_force_constant_N_per_m": {"La": 154, "N": 148, "S": 76}, "rms_displacement_along_one_axis_at_298_K_Å": {"La": 0.084, "N": 0.09, "S": 0.103}, "rms_displacement_along_one_axis_at_0_K_Å": {"La": 0.035, "N": 0.058, "S": 0.056}, "rms_displacement_by_axis_at_298_K_Å": {"La": {"a": 0.08, "b": 0.078, "c": 0.092}, "N": {"a": 0.088, "b": 0.086, "c": 0.095}, "S": {"a": 0.092, "b": 0.092, "c": 0.122}}}, "structure": {"cell": {"a": 12.999, "b": 10.131, "c": 6.498, "beta": 90.67}, "sites": [["La", "8f", 0.1226, 0.1774, 0.4675], ["La", "8f", 0.1608, 0.4183, 0.9333], ["N", "8f", 0.2038, 0.3739, 0.5874], ["S", "4e", 0, 0.4021, 0.25], ["S", "8f", 0.1177, 0.1303, 0.972]], "relaxed_in": "r²SCAN", "starting_structure": "a calculated one from the Alexandria database"}, "ground_state": {"method": "r²SCAN", "program": "dft", "energy_above_hull_meV_per_atom": 0, "magnetic_order": "none"}, "notes_on_the_results": {"notes": ["The zone's boundary is listed only where a wave doubles the cell. The softest mode there has 89% of its kinetic energy on La, and moves the atoms mostly along c. La moves furthest."]}, "run_times": {"this_property": ["r²SCAN single point (18 atoms, 64 k-points): 19 s on 4 vCPUs (AMD EPYC).", "r²SCAN single point, 124 runs: from 12 s (18 atoms, 64 k-points) to 2.1 min (36 atoms, 32 k-points) on 16 vCPUs, summing to 72 min.", "r²SCAN DFPT permittivity and Born charges with their ground state (18 atoms, 48 k-points, further k-points of its own for the field's response): 34 s on 16 vCPUs (AMD EPYC).", "phonopy, phonon spectrum and thermal properties from given force constants (18 atoms): 4 s on 4 vCPUs (AMD EPYC).", "phonopy, phonon density of states from given force constants (18 atoms): 2 s on 4 vCPUs (AMD EPYC).", "phonopy, phonon dispersion from given force constants (18 atoms): 2 s on 4 vCPUs (AMD EPYC).", "Together these used 19 vCPU-hours."]}}